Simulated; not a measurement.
{"material": "amorphous SiO₂/largely crystalline HfO₂ with an oxide layer of 75% Sc and 25% Ta", "family": "dipole layers between amorphous silica and largely crystalline hafnia", "design": {"dopant": "Ta", "codopant": "Sc", "share": 75}, "added_cations_1e14_per_cm2": {"Sc": 5.44, "Ta": 1.81}, "method": "Learned potentials made this structure. NEP89 quenched the two films, and PET-MAD relaxed them, and then, with every mass set to 25 u, melted the middle of the stack at 5000 K, held it at 3200 K for 4.5 ps, cooled it to 1400 K in 9 ps and then to 100 K, and relaxed it. r²SCAN at 500 eV (PAW, Γ point, dipole correction) then relaxed it for up to 12 steps, towards 0.12 eV/Å. Atoms tagged 0 stayed where the potentials put them, and those tagged 2 moved as one body. The undoped stacks' and crystalline oxides' values were calculated beforehand in the DFT code, with the same PAW files. A threshold shift is the vacuum step of a blank, which is the same stack with a layer of HfO₂, less this stack's.", "check_against_measurements": "This method missed its check: for six elements, differences between mean shifts were 0.32 V off, where 0.25 was allowed and predicting no change gives 0.44. That supports a large change's direction, and not its size. The other quantities are unchecked. Measured with Sc alone, in other stacks: −0.05 V for a whole film of its oxide, with fixed charge taken out (Adachi et al., ECS Transactions 11(4), 157, 2007).", "limits": "There is no silicon channel, gate metal or fixed charge, and the layer was put at the interface by hand. The potentials have no explicit long-range electrostatics. PET-MAD's energies favour large dipoles more than r²SCAN's do, so it probably exaggerates differences between layers. The slab's free faces can set its gap. The melt's height is fixed by an assumed volume for each oxide, which the added thickness mostly repeats.", "note": "This is one small glass. Its step scatters from glass to glass by 0.6 to 1.2 V, depending on the layer, so only the mean of many is a prediction. A state's shares are as the DFT code divides it among the atoms, and another division would give other shares.", "zero_of_the_shifts": "The blank only adds HfO₂ to HfO₂, which should shift nothing, yet its vacuum step lies 0.26 ± 0.05 V from that of the stack with no layer, for an unknown cause. So the zero of these shifts is unsure by about that much, and those from the blank were mostly more negative than the measured ones. This layer's mean shift is negative from the blank and positive from the stack with no layer, so the calculation doesn't show which way it moves a threshold.", "threshold_shift_of_all_cells_V": {"mean": -0.131, "standard_error": 0.081, "cells": 126, "mean_from_the_stack_with_no_layer": 0.129}, "r2SCAN": {"vacuum_step_hafnia_less_silica_eV": -1.554, "slab_gap_eV": 3.739, "highest_filled_state_shares": {"O": 0.94, "Si": 0.02, "Hf": 0.01, "Ta": 0.0, "Sc": 0.02}, "lowest_empty_state_shares": {"O": 0.39, "Si": 0.0, "Hf": 0.44, "Ta": 0.15, "Sc": 0.02}, "threshold_shift_V": 0.758, "largest_force_left_eV_per_angstrom": 0.082, "dopants": {"Sc": {"effective_coordination_number": 4.64, "oxygen_bond_angstrom": 2.064, "share_of_its_oxygens_on_Si": 0.46, "share_of_its_oxygens_on_Hf": 0.54}, "Ta": {"effective_coordination_number": 5.16, "oxygen_bond_angstrom": 1.928, "share_of_its_oxygens_on_Si": 0.1, "share_of_its_oxygens_on_Hf": 0.7}}, "Si_O_Si_bridges": 41, "oxygens_on_one_Si": 14, "O_O_bonds": 0}, "structure_from_the_learned_potentials": {"cell_angstrom": [10.5, 10.5, 29.0], "elements": "O Si O O Si O O O Si O O O Si Si O O Si O O Si Si Si O O O O O O O Si Si O O Si O Si Si O Si O O O O O O O Si O O Si O Si O Si O Si O O O Si O O O Si O O Si Si O O O O O O Hf O O Hf O Hf O Hf O O Hf O O O O O O Hf O O Hf Hf O O Hf O Hf O O O O O O Hf Hf Hf O Hf O Hf Hf O Hf O O O O Hf O O O Hf Hf O O Hf O O O Hf O O Hf O O O Hf O O O O O O O Ta Sc O O O O Sc Sc Sc O Sc O O Ta O O O Sc", "tags": "1110100111100111100000000110110111001101000010001111101001101001000010112221222212112121221121211111221121111122211211221122122112221211122212211111111111111111111111", "positions_angstrom": [[3.752, 3.066, 19.429], [10.198, 0.071, 11.531], [5.948, 6.138, 9.212], [5.727, 4.44, 7.414], [6.038, 8.35, 11.125], [9.86, 3.636, 6.015], [4.069, 10.345, 7.753], [7.42, 7.845, 10.431], [1.896, 3.34, 13.448], [6.858, 3.86, 9.782], [9.973, 7.914, 19.683], [3.89, 1.062, 5.411], [5.192, 7.603, 6.199], [6.164, 1.024, 10.837], [3.19, 5.851, 9.332], [1.653, 7.798, 10.091], [1.614, 6.355, 9.424], [2.062, 2.992, 5.764], [9.553, 6.292, 6.173], [6.739, 4.906, 8.572], [4.602, 10.347, 6.208], [10.162, 10.208, 6.641], [0.714, 2.523, 7.951], [4.682, 3.587, 5.327], [3.867, 2.398, 7.669], [9.534, 0.947, 12.708], [2.833, 2.828, 12.216], [0.279, 1.008, 5.843], [8.977, 2.454, 9.054], [8.489, 8.668, 9.508], [3.622, 2.554, 6.05], [0.755, 5.27, 10.349], [5.107, 1.826, 11.745], [9.787, 6.258, 14.155], [6.201, 0.14, 6.376], [4.479, 6.776, 9.042], [5.83, 10.145, 16.345], [8.665, 1.201, 18.124], [4.22, 1.172, 8.695], [3.222, 1.273, 9.966], [7.399, 4.626, 5.439], [4.439, 8.884, 5.501], [8.222, 4.952, 7.886], [5.248, 6.187, 5.404], [5.729, 1.215, 9.274], [1.017, 6.368, 7.88], [5.783, 4.693, 5.822], [9.318, 7.638, 8.508], [0.485, 3.7, 12.621], [10.362, 4.836, 11.614], [6.149, 9.963, 11.203], [3.518, 1.508, 11.59], [0.795, 9.556, 12.215], [8.778, 4.847, 6.339], [9.91, 6.098, 12.528], [7.301, 9.563, 6.878], [8.658, 9.953, 6.1], [0.351, 1.18, 10.448], [5.216, 8.865, 15.591], [10.303, 7.266, 7.264], [7.59, 1.725, 11.081], [10.142, 0.188, 8.195], [4.367, 7.405, 7.569], [8.122, 3.018, 10.285], [7.586, 9.566, 8.481], [0.325, 8.695, 6.61], [10.347, 1.604, 8.962], [0.586, 2.57, 6.335], [9.018, 3.963, 11.258], [6.732, 8.081, 6.476], [9.28, 9.6, 10.568], [4.628, 7.991, 10.228], [8.8, 9.378, 21.659], [5.301, 6.656, 21.858], [1.802, 8.13, 23.244], [7.191, 0.338, 20.105], [3.543, 1.734, 23.668], [0.048, 0.293, 22.138], [5.294, 4.126, 21.661], [0.048, 5.542, 22.145], [9.16, 2.25, 15.601], [5.303, 8.129, 23.248], [1.837, 4.437, 17.429], [0.467, 0.912, 16.904], [7.049, 0.292, 22.145], [7.266, 0.114, 15.776], [7.047, 1.731, 23.673], [3.79, 7.966, 18.939], [0.051, 9.425, 23.611], [1.799, 6.655, 21.856], [6.999, 5.412, 19.996], [8.639, 9.515, 19.435], [1.798, 1.406, 21.852], [5.756, 7.779, 12.588], [8.795, 2.878, 23.249], [1.91, 4.154, 19.387], [4.13, 0.128, 19.918], [9.723, 4.736, 14.805], [5.361, 8.893, 19.624], [6.296, 2.732, 19.09], [1.795, 2.878, 23.245], [7.054, 9.425, 23.621], [1.584, 2.111, 14.443], [1.756, 9.574, 18.803], [3.55, 6.986, 23.668], [2.418, 9.79, 15.617], [3.406, 5.524, 20.04], [5.168, 4.586, 19.335], [3.207, 4.941, 16.059], [9.001, 4.141, 16.631], [0.047, 1.731, 23.669], [3.549, 5.542, 22.143], [8.8, 6.656, 21.857], [4.621, 7.48, 14.213], [8.184, 2.322, 19.601], [8.798, 1.409, 21.856], [4.67, 1.441, 18.587], [7.135, 4.095, 16.422], [3.553, 9.428, 23.619], [0.052, 6.983, 23.672], [5.146, 5.575, 14.52], [8.839, 6.1, 19.363], [5.306, 9.376, 21.663], [5.299, 1.405, 21.859], [5.895, 9.917, 17.982], [8.802, 8.129, 23.246], [7.048, 5.541, 22.146], [2.761, 1.407, 17.86], [3.326, 6.951, 15.805], [3.548, 0.292, 22.142], [7.038, 4.174, 23.622], [1.805, 9.377, 21.658], [0.758, 2.539, 19.453], [5.295, 2.88, 23.247], [10.277, 0.214, 20.027], [0.328, 5.576, 19.965], [1.48, 7.727, 19.566], [8.789, 4.128, 21.664], [7.052, 6.982, 23.673], [1.795, 4.127, 21.662], [5.928, 3.827, 14.91], [0.04, 4.174, 23.618], [3.544, 4.177, 23.619], [7.242, 3.138, 13.667], [4.117, 3.123, 15.489], [2.948, 8.006, 13.199], [3.206, 0.101, 12.258], [9.1, 6.144, 17.417], [9.118, 0.4, 16.227], [9.807, 7.773, 16.328], [4.7, 4.994, 17.521], [2.33, 4.667, 14.222], [4.801, 0.901, 16.455], [0.562, 7.169, 14.717], [2.776, 1.303, 15.792], [2.652, 8.866, 11.432], [9.134, 2.687, 13.549], [8.928, 3.96, 18.706], [1.288, 8.988, 14.132], [9.046, 9.291, 17.468], [7.254, 8.015, 19.533], [1.064, 0.846, 18.627], [1.286, 7.387, 17.657], [8.605, 7.082, 14.867], [10.024, 9.683, 15.141], [2.924, 8.413, 17.037]]}, "structure_after_r2SCAN": {"cell_angstrom": [10.5, 10.5, 29.0], "elements": "O Si O O Si O O O Si O O O Si Si O O Si O O Si Si Si O O O O O O O Si Si O O Si O Si Si O Si O O O O O O O Si O O Si O Si O Si O Si O O O Si O O O Si O O Si Si O O O O O O Hf O O Hf O Hf O Hf O O Hf O O O O O O Hf O O Hf Hf O O Hf O Hf O O O O O O Hf Hf Hf O Hf O Hf Hf O Hf O O O O Hf O O O Hf Hf O O Hf O O O Hf O O Hf O O O Hf O O O O O O O Ta Sc O O O O Sc Sc Sc O Sc O O Ta O O O Sc", "tags": "1110100111100111100000000110110111001101000010001111101001101001000010112221222212112121221121211111221121111122211211221122122112221211122212211111111111111111111111", "positions_angstrom": [[3.722, 2.808, 19.09], [10.218, 0.023, 11.489], [5.948, 6.134, 9.218], [5.727, 4.44, 7.414], [6.062, 8.33, 11.084], [9.86, 3.636, 6.015], [4.069, 10.345, 7.753], [7.435, 7.822, 10.397], [1.843, 3.249, 13.287], [6.814, 3.817, 9.743], [9.981, 7.627, 19.393], [3.89, 1.062, 5.411], [5.192, 7.603, 6.199], [6.179, 1.003, 10.807], [3.208, 5.829, 9.324], [1.694, 7.798, 10.041], [1.638, 6.346, 9.4], [2.062, 2.992, 5.764], [9.553, 6.292, 6.173], [6.739, 4.906, 8.572], [4.602, 10.347, 6.208], [10.162, 10.208, 6.641], [0.714, 2.523, 7.951], [4.682, 3.587, 5.327], [3.867, 2.398, 7.669], [9.509, 0.819, 12.678], [2.826, 2.796, 12.075], [0.279, 1.008, 5.843], [8.947, 2.414, 8.975], [8.492, 8.659, 9.487], [3.622, 2.554, 6.05], [0.778, 5.234, 10.27], [5.131, 1.803, 11.726], [9.747, 6.082, 14.017], [6.201, 0.14, 6.376], [4.479, 6.776, 9.042], [5.84, 9.941, 16.037], [8.456, 0.976, 17.772], [4.22, 1.172, 8.695], [3.25, 1.086, 9.997], [7.399, 4.626, 5.439], [4.439, 8.884, 5.501], [8.222, 4.952, 7.886], [5.248, 6.187, 5.404], [5.734, 1.237, 9.254], [1.017, 6.368, 7.88], [5.783, 4.693, 5.822], [9.318, 7.638, 8.508], [0.448, 3.579, 12.445], [10.353, 4.766, 11.49], [6.145, 9.944, 11.164], [3.552, 1.447, 11.606], [0.871, 9.536, 12.095], [8.778, 4.847, 6.339], [9.883, 6.017, 12.392], [7.301, 9.563, 6.878], [8.658, 9.953, 6.1], [0.339, 1.19, 10.446], [5.116, 8.669, 15.387], [10.303, 7.266, 7.264], [7.617, 1.686, 11.031], [10.142, 0.188, 8.195], [4.367, 7.405, 7.569], [8.091, 2.979, 10.198], [7.586, 9.566, 8.481], [0.325, 8.695, 6.61], [10.347, 1.604, 8.962], [0.586, 2.57, 6.335], [8.988, 3.942, 11.132], [6.732, 8.081, 6.476], [9.294, 9.57, 10.538], [4.639, 8.008, 10.192], [8.789, 9.077, 21.38], [5.29, 6.354, 21.579], [1.79, 7.828, 22.965], [7.153, 0.001, 19.828], [3.532, 1.432, 23.388], [0.036, -0.008, 21.858], [5.283, 3.824, 21.382], [0.036, 5.24, 21.866], [9.168, 2.02, 15.365], [5.292, 7.827, 22.969], [1.738, 4.188, 17.176], [0.327, 0.609, 16.83], [7.038, -0.01, 21.866], [7.287, -0.244, 15.423], [7.036, 1.43, 23.394], [3.853, 7.7, 18.692], [0.04, 9.123, 23.332], [1.788, 6.353, 21.577], [6.974, 5.128, 19.719], [8.657, 9.219, 19.157], [1.786, 1.104, 21.573], [5.806, 7.71, 12.519], [8.784, 2.576, 22.97], [1.895, 3.88, 19.118], [4.103, -0.092, 19.634], [9.643, 4.533, 14.591], [5.394, 8.674, 19.341], [6.252, 2.475, 18.821], [1.784, 2.576, 22.966], [7.043, 9.123, 23.342], [1.56, 2.013, 14.279], [1.796, 9.247, 18.563], [3.539, 6.684, 23.388], [2.41, 9.577, 15.398], [3.383, 5.263, 19.758], [5.152, 4.32, 19.037], [3.109, 4.754, 15.848], [9.022, 3.85, 16.437], [0.036, 1.429, 23.39], [3.538, 5.241, 21.864], [8.789, 6.354, 21.578], [4.57, 7.274, 14.02], [8.134, 2.014, 19.302], [8.786, 1.107, 21.576], [4.665, 1.19, 18.257], [7.155, 3.854, 16.285], [3.542, 9.126, 23.34], [0.041, 6.681, 23.393], [5.15, 5.397, 14.296], [8.828, 5.802, 19.119], [5.295, 9.074, 21.384], [5.288, 1.103, 21.58], [5.799, 9.734, 17.676], [8.791, 7.827, 22.966], [7.037, 5.239, 21.867], [2.812, 1.093, 17.425], [3.287, 6.754, 15.596], [3.537, -0.01, 21.863], [7.027, 3.872, 23.343], [1.794, 9.075, 21.379], [0.859, 2.222, 19.22], [5.284, 2.578, 22.968], [10.25, -0.031, 19.71], [0.333, 5.3, 19.705], [1.496, 7.394, 19.318], [8.778, 3.826, 21.385], [7.041, 6.68, 23.394], [1.784, 3.825, 21.383], [5.888, 3.67, 14.794], [0.029, 3.872, 23.339], [3.533, 3.875, 23.34], [7.171, 3.006, 13.524], [4.029, 2.966, 15.207], [2.951, 7.864, 12.954], [3.263, 0.105, 12.409], [9.133, 5.852, 17.2], [9.096, 0.151, 15.93], [9.855, 7.514, 16.209], [4.694, 4.727, 17.218], [2.246, 4.601, 14.027], [4.959, 0.804, 16.07], [0.561, 6.92, 14.583], [2.946, 1.092, 15.349], [2.72, 8.922, 11.311], [9.064, 2.604, 13.372], [8.954, 3.668, 18.503], [1.285, 8.739, 13.962], [9.002, 9.051, 17.2], [7.24, 7.745, 19.224], [1.191, 0.548, 18.396], [1.327, 7.091, 17.42], [8.597, 6.919, 14.742], [10.072, 9.449, 14.907], [2.956, 8.235, 16.831]]}, "run_times": ["melt and quench of 2 cells with the learned potential PET-MAD, 64 runs (166 atoms): 2,144 to 5,477 s each on 4 vCPUs (AMD EPYC, Intel Xeon).", "r²SCAN relaxation, 127 runs (166 atoms): 121 to 1,001 s each on 16 vCPUs (AMD EPYC, Intel Xeon).", "HSE06 single point, 4 runs (166 atoms): 422 to 528 s each on 16 vCPUs (AMD EPYC)."]}